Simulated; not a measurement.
{"formula": "Mn2CrAl", "space_group": "Fm-3m", "property": "optical response and colour of a metal", "method": {"name": "r²SCAN", "program": "dft", "known_error": "In our tests on 21 metals, its reflectance near 633 nm missed the measured one by 4 percentage points in the median, but by 19 to 28 in copper, TiN and AuAl₂, and in an earlier test by 38 in VN."}, "notes": ["The spectrum is that of independent particles, without local fields or spin–orbit coupling. The free electrons' damping isn't calculated, but taken as 0.1 eV. The transitions between bands are smeared by 0.1 eV, and their lifetimes, which would smooth peaks and dips, are left out.", "A reflectance is a flat surface's at normal incidence, and the colour is that of its mirror reflection in daylight. They and ε are means over polarisations. The film is free-standing and has that mean ε, and the sunlight is AM1.5G. The sphere is far smaller than the wavelength, and a value for a range is a mean over photon energy. The dip is the lowest clear local minimum from 390 to 750 nm, and its place is only rough.", "These are the figures of the magnetic order that is given, and can change much with that order. The plasma energy and colour can be far off if the moments are false.", "The lowest plasmon is taken as the first energy at which ε₁ rises through zero with an ε₂ under 2, or under 5 if that zero is sharp. The strongest peak of energy loss can lie far higher. Over 8 eV ε₁ often grazes zero, so the plasmon can be many eV wide, and another zero could have counted. Its energy hasn't been tested against measurement.", "The remaining notes are on the crystal's structure and ground state.", "r²SCAN can give a metal moments that are too large, or that the real one lacks, and can choose the wrong order.", "r²SCAN's large moments on Mn made several metals' volumes over 5% too large in our tests."], "values": {"unscreened_plasma_energy_of_free_electrons_eV": 3.97, "lowest_plasmon_eV": 15.45, "interband_onset_eV": null, "reflectance_percent": {"450 nm": 48, "550 nm": 35, "633 nm": 40, "650 nm": 43}, "permittivity_at_633_nm": {"ε1": 1.9, "ε2": 11}, "dip_in_reflectance": {"wavelength_nm": 560, "reflectance_percent": 35}, "interband_ε2": {"0.5 eV": 30, "0.75 eV": 20, "1 eV": 15, "1.25 eV": 28, "1.5 eV": 27, "2 eV": 10, "3 eV": 18, "5 eV": 9.3}, "colour_CIELAB": {"L*": 68, "a*": 4, "b*": -12, "C*": 12}, "sunlight_absorbed_by_an_opaque_piece_percent": 49, "daylight_through_a_10_nm_film_percent": 38, "absorption_of_a_small_sphere_in_water_um2_per_um3": {"400 to 700 nm": 13, "700 to 1350 nm": 5.9}, "mean_interband_ε2_from_800_to_2500_nm": 23}, "structure": {"cell": {"a": 6.139}, "sites": [["Mn", "8c", 0.25, 0.25, 0.25], ["Cr", "4a", 0, 0, 0], ["Al", "4b", 0.5, 0.5, 0.5]], "relaxed_in": "r²SCAN", "starting_structure": "a calculated one from the Materials Project"}, "ground_state": {"method": "r²SCAN", "program": "dft", "energy_above_hull_meV_per_atom": 0, "magnetic_order": "ferrimagnetic"}, "notes_on_the_results": {"notes": ["The mean ε₁ first rises through zero at 0.93 eV, but with an ε₂ of 18 that is too damped to count as a plasmon. The lowest zero that is sharp, or has little loss, is the plasmon at 15.45 eV.", "Up to 8 eV, the mean ε₂ of the transitions between bands has local peaks of 35 at 1.4 eV and 19 at 2.8 eV. It is already over 1 at 0.3 eV, the lowest energy that is looked at, so no onset is given. A clear window, in which it stays under 1 just above the plasmon, is looked for only where the plasmon lies under 5 eV.", "Between 0.5 and 5 eV, a small sphere of it in water absorbs with its most prominent peak at 1.92 eV, where its cross-section for each volume is 16 μm² per μm³ and ε is 1.1 + 11i. By 5 eV that cross-section has risen further, to 58. The sphere's plasmon needs ε₁ near −3.5 and a small ε₂."]}, "run_times": {"this_property": ["r²SCAN single point with independent-particle optics (4 atoms, 15×15×15 k-mesh, 61 bands, k·p interpolation between the k-points, spin-polarised): 74 s on 4 vCPUs (Intel Xeon)."]}}